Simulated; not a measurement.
{"formula": "Na3AlH6", "space_group": "Fm-3m", "property": "Bader charges", "method": {"name": "r²SCAN, with Bader's analysis of the density", "program": "our DFT code", "known_error": "In our tests on over 100 crystals, our DFT code's and VASP's mean charges of an element differed by 0.01 e in the median, and by about 0.3 e at most, in perchlorates, where our DFT code's match a calculation with all the electrons."}, "notes": ["Sites are numbered by element in the order of the structure's list, and are given only where an element's atoms differ by 0.05 e or more.", "A Bader charge is not an oxidation state: in a salt it's usually smaller, and in an alloy it also counts how the atoms share the space.", "Our own script averages the atoms' charges, and gives any maximum of the density on a bond between two like atoms of a non-metal or metalloid to those atoms.", "The remaining notes are on the crystal's structure and ground state.", "The gap in r²SCAN is typically 20 to 30% too narrow, by our tests."], "structure": {"cell": {"a": 7.686}, "sites": [["Na", "4a", 0, 0, 0], ["Na", "8c", 0.25, 0.25, 0.25], ["Al", "4b", 0.5, 0.5, 0.5], ["H", "24e", 0.2742, 0, 0]], "relaxed_in": "r²SCAN", "starting_structure": "a calculated one from the Materials Cloud three-dimensional crystals database, as copied in the data set Massive Atomic Diversity"}, "values": {"mean_charges_e": {"Na": 0.86, "Al": 2.37, "H": -0.83}, "charges_of_unlike_sites_e": {"Na1": 0.81, "Na2": 0.89}, "mean_basin_volumes_Å3": {"Na": 9.6, "Al": 4.4, "H": 13.4}}, "ground_state": {"method": "r²SCAN", "program": "our DFT code", "energy_above_hull_meV_per_atom": 34, "magnetic_order": "none"}, "notes_on_the_results": {"notes": ["The remaining notes are on the crystal's structure and ground state.", "The crystal lies 34 meV per atom above another structure of this formula, a measured one (COD 1521855) in space group P2_1/c."]}, "run_times": {"this_property": ["Our DFT code, r²SCAN single point with Bader charges (10 atoms, 7×7×7 k-mesh): 6 s on 4 vCPUs (AMD EPYC)."]}}